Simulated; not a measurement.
{"material": "AlN with Zn on 16.7% of the cation sites and Zr on 16.7% of the cation sites, as a (0001) film at -1% biaxial strain", "wanted": "its permittivity, stiffness and piezoelectric constants", "series": ["AlN with 8 X on cation sites and 8 Zr on cation sites, in a cell of 48 formula units, as a film at -1% strain: the element X changes", "AlN with 8 Zn on cation sites and 8 X on cation sites, in a cell of 48 formula units, as a film at -1% strain: the element X changes", "AlN with n Zn on cation sites and n Zr on cation sites, in a cell of 48 formula units, as a film at -1% strain: the number n changes", "AlN with 8 Zn on cation sites and 8 Zr on cation sites, in a cell of 48 formula units, as a film: the strain changes"], "method": "Plane-wave PAW DFT in our DFT code, at 0 K, in a neutral periodic cell of 48 formula units, Al32Zn8Zr8N48, with a smooth cutoff centred at 570 eV (510 in HSE06). Structures were searched with the learned potential PET-MAD, and relaxed on the forces of r²SCAN+rVV10. The cations are in one fixed quasi-random arrangement. The film is a bulk cell with no surfaces, whose plane is held at this strain from the same composition's stress-free wurtzite phase (positive is tensile). Its height is free. Values in r²SCAN, PBEsol and LDA are each relaxed again in that functional, on its own lattice. Gaps are between the last filled and the first empty level on four k-points that include Γ, after a search for lower electronic states, and HSE06's are on the r²SCAN+rVV10 structures. Optical permittivities and Born charges are by perturbation theory, on k-points that our DFT code refines. The ions' harmonic response, the stiffness and the Berry phases are by finite differences on the k-point (¼, ¼, ¼).", "definitions": "Permittivities are relative and at fixed strain, stiffnesses are at fixed field, and piezoelectric constants are the proper ones. All are those of one domain, with no part from moving walls, hopping defects or a change of phase. Axis 3 is c, from a cation to the anion that it bonds along c, and the tensors are averaged about it. d33f = e33/C33 and e31f = e31 − e33·C13/C33 are a clamped film's, kt² = e33²/(e33² + ε₀·ε33·C33), and the sound speed is the longitudinal one at open circuit. Stiffnesses are the slopes of the stress in the strained state, and C13 is that of σ3. The effective polar frequency is that at which one vibration with all the Born charges' strength would give the ions' part of the permittivity. The shifts are means along axis 3, for a field or a strain along it, and linearity is tested only there. Coordinations are Hoppe's effective ones.", "known_errors": ["Mean errors of r²SCAN+rVV10 against measurements at room temperature, with marks that were set beforehand: undoped wurtzites' stiffness, 5% on 15 values (mark 10%); undoped wurtzites' piezoelectric constants, 17% on 6 values (mark 20%); undoped wurtzites' static permittivity, 8% on 5 values (mark 15%); AlScN's stiffness, 5% on 14 values (mark 10%) and 8% on 6 changes with doping (mark 50%); AlScN's piezoelectric constants e, 10% on 11 values (mark 20%) and 22% on 2 changes with doping (mark 50%); AlScN's piezoelectric constants d, 13% on 7 values (mark 30%); d33 in wurtzite alloys other than AlScN, 57% on 4 values (mark 30%), which misses; their gain in d33, 37% on 6 changes with doping (mark 50%); AlN alloys' coupling, 36% on 7 values (mark 30%) and 65% on 2 changes with doping (mark 50%), which misses; AlN alloys' sound speed, 6% on 5 values (mark 7%) and 20% on 3 changes with doping (mark 50%); AlN alloys' static permittivity, 19% on 8 values (mark 20%); wurtzites' optical permittivity, 12% on 11 values (mark 10%) and 37% on 5 changes with doping (mark 50%), which misses.", "For AlN and its alloys alone, the sizes were off by these amounts: static permittivity −35 to +15% (9 values); constants e −13 to +24% (14 values); constants d −22 to +28% (9 values); coupling −4 to +94% (7 values); stiffness −16 to +14% (19 values); optical permittivity −6 to −3% (3 values).", "Most alloys' measured values are films' or resonators', and laboratories differ by up to about half, so that error may not all be the method's. Strained films, GaN's piezoelectric constants and hosts other than AlN, GaN and ZnO weren't checked against measurements.", "Against denser k-meshes, in three alloys, the semilocal permittivities, stiffnesses and e33 moved by 0.2% at most, and the shears' e by under 2%.", "In 8 polar cells VASP, along our DFT code's patterns of shifts, differed on average by 12.6% in the ions' part of ε33, 1.2% in e33 and 0.3% in C33.", "In 12 nitride alloys, the standard deviation between two or three quasi-random arrangements was 0 to 8% in e33, 1 to 12% in d33f and 0 to 5% in ε33."], "phases": {"wurtzite": {"static_permittivity_33": {"r²SCAN+rVV10": 13.32, "r²SCAN": 13.43, "PBEsol": 14.37, "LDA": 13.99}, "static_permittivity_11": {"r²SCAN+rVV10": 9.98, "r²SCAN": 9.99, "PBEsol": 10.61, "LDA": 10.41}, "optical_permittivity_33": {"r²SCAN+rVV10": 5.43, "r²SCAN": 5.4, "PBEsol": 5.99, "LDA": 5.91}, "optical_permittivity_11": {"r²SCAN+rVV10": 5.24, "r²SCAN": 5.21, "PBEsol": 5.74, "LDA": 5.68}, "e33_C_per_m2": {"r²SCAN+rVV10": 1.82, "r²SCAN": 1.75, "PBEsol": 1.93, "LDA": 2.02}, "e31_C_per_m2": {"r²SCAN+rVV10": -0.73, "r²SCAN": -0.71, "PBEsol": -0.75, "LDA": -0.8}, "e15_C_per_m2": {"r²SCAN+rVV10": -0.41, "r²SCAN": -0.38, "PBEsol": -0.42, "LDA": -0.45}, "d33f_pm_per_V": {"r²SCAN+rVV10": 6.27, "r²SCAN": 6.06, "PBEsol": 7.26, "LDA": 7.21}, "e31f_C_per_m2": {"r²SCAN+rVV10": -1.53, "r²SCAN": -1.45, "PBEsol": -1.66, "LDA": -1.76}, "thickness_coupling_kt2_percent": {"r²SCAN+rVV10": 8.8, "r²SCAN": 8.2, "PBEsol": 9.9, "LDA": 10.5}, "C33_GPa": {"r²SCAN+rVV10": 290, "r²SCAN": 289, "PBEsol": 266, "LDA": 280}, "C11_GPa": {"r²SCAN+rVV10": 323, "r²SCAN": 322, "PBEsol": 304, "LDA": 318}, "C12_GPa": {"r²SCAN+rVV10": 152, "r²SCAN": 149, "PBEsol": 147, "LDA": 156}, "C13_GPa": {"r²SCAN+rVV10": 126, "r²SCAN": 123, "PBEsol": 124, "LDA": 134}, "C44_GPa": {"r²SCAN+rVV10": 87, "r²SCAN": 88, "PBEsol": 80, "LDA": 83}, "sound_speed_along_c_km_per_s": {"r²SCAN+rVV10": 8.61, "r²SCAN": 8.58, "PBEsol": 8.31, "LDA": 8.44}, "gap_eV": {"r²SCAN+rVV10": 2.14, "r²SCAN": 2.17, "PBEsol": 1.81, "LDA": 1.77, "HSE06": 2.94}, "lattice_constants_A": {"r²SCAN+rVV10": [3.188, 5.106], "r²SCAN": [3.193, 5.117], "PBEsol": [3.193, 5.105], "LDA": [3.168, 5.06]}, "what_explains_them_in_r²SCAN+rVV10": {"c_over_a": 1.602, "mean_u": 0.3833, "least_and_most_buckling_of_a_column_A": [0.37, 0.7], "volume_per_cation_site_A3": 22.48, "density_g_per_cm3": 4.292, "by_element": {"Al": {"coordination": 3.9, "bond_A": 1.891, "bader_charge_e": 2.5, "born_charge_11_33_e": [2.64, 2.75], "shift_against_N_pm_per_MV_per_cm": 0.25, "shift_against_N_pm_per_percent_of_strain": 0.83}, "Zn": {"coordination": 3.9, "bond_A": 2.028, "bader_charge_e": 1.09, "born_charge_11_33_e": [1.81, 1.95], "shift_against_N_pm_per_MV_per_cm": 0.34, "shift_against_N_pm_per_percent_of_strain": 0.94}, "Zr": {"coordination": 4.0, "bond_A": 2.056, "bader_charge_e": 2.29, "born_charge_11_33_e": [3.95, 4.26], "shift_against_N_pm_per_MV_per_cm": 0.55, "shift_against_N_pm_per_percent_of_strain": 2.48}, "N": {"coordination": 3.8, "bond_A": 1.93, "bader_charge_e": -2.23, "born_charge_11_33_e": [-2.72, -2.87]}}, "mean_stress_in_the_plane_GPa": -3.5, "effective_polar_frequency_11_33_per_cm": [590, 481], "ions'_part_of_the_permittivity_33": {"linear": 7.89, "between fields of ±1 MV/cm": 7.87}, "with_the_ions_clamped": {"e33_C_per_m2": -0.68, "C33_GPa": 424}, "ions'_part_of_e33_C_per_m2": {"linear": 2.5, "between strains of ±0.5%": 2.51}}}}, "changes": {"from": "AlN with Zn on 16.7% of the cation sites and Zr on 16.7% of the cation sites, as a (0001) film at 0% biaxial strain", "the wurtzite phase's static permittivity along c": {"r²SCAN+rVV10": -0.48, "r²SCAN": -0.47, "PBEsol": -0.54, "LDA": -0.54, "methods_agree_on_the_sign": "yes"}, "the wurtzite phase's e33, in C/m²": {"r²SCAN+rVV10": -0.27, "r²SCAN": -0.26, "PBEsol": -0.29, "LDA": -0.31, "methods_agree_on_the_sign": "yes"}, "the wurtzite phase's d33 with its plane clamped, in pm/V": {"r²SCAN+rVV10": -1.58, "r²SCAN": -1.5, "PBEsol": -1.92, "LDA": -1.97, "methods_agree_on_the_sign": "yes"}, "the wurtzite phase's thickness coupling kt², in %": {"r²SCAN+rVV10": -3.0, "r²SCAN": -2.8, "PBEsol": -3.5, "LDA": -3.7, "methods_agree_on_the_sign": "yes"}, "the wurtzite phase's C33, in GPa": {"r²SCAN+rVV10": 24, "r²SCAN": 23, "PBEsol": 24, "LDA": 27, "methods_agree_on_the_sign": "yes"}}, "r²SCAN+rVV10_structure_of_the_wurtzite_phase": {"cell_A": [[9.565, 0.0, 0.0], [0.0, 11.045, 0.0], [0.0, 0.0, 10.212]], "fractional_positions": {"Al": "0.9922 0.0101 0.9990; 0.1650 0.2417 0.0006; 0.0023 0.1618 0.2495; 0.9936 0.0072 0.5014; 0.1614 0.2466 0.5032; 0.9986 0.1688 0.7494; 0.1672 0.4087 0.7489; 0.9997 0.6756 0.2612; 0.1627 0.9300 0.2497; 0.9966 0.4981 0.5161; 0.9868 0.6673 0.7479; 0.1635 0.9353 0.7527; 0.3297 0.1659 0.2548; 0.5037 0.4027 0.2502; 0.5060 0.2434 0.5031; 0.3369 0.4915 0.0016; 0.5052 0.7546 0.9900; 0.5016 0.9283 0.2555; 0.5117 0.7572 0.5073; 0.4990 0.9167 0.7475; 0.8307 0.2395 0.9928; 0.6674 0.1572 0.2549; 0.6690 0.9979 0.5001; 0.8331 0.2444 0.5069; 0.6691 0.1598 0.7421; 0.8259 0.4110 0.7471; 0.6595 0.4999 0.9901; 0.8358 0.9253 0.2548; 0.6719 0.4996 0.5120; 0.8323 0.7556 0.5060; 0.6679 0.6685 0.7526; 0.8332 0.9205 0.7502", "Zn": "0.1660 0.4055 0.2548; 0.3406 0.9988 0.0043; 0.3405 0.0089 0.4991; 0.3318 0.1608 0.7415; 0.5028 0.4119 0.7470; 0.3415 0.6670 0.7577; 0.6676 0.9909 0.9997; 0.8231 0.7624 0.9998", "Zr": "0.9984 0.4940 0.9903; 0.1566 0.7642 0.9771; 0.1736 0.7640 0.5163; 0.5008 0.2413 0.9892; 0.3322 0.6687 0.2260; 0.3373 0.4914 0.4983; 0.8368 0.4080 0.2552; 0.6710 0.6712 0.2444", "N": "0.9972 0.0032 0.1880; 0.1628 0.2382 0.1862; 0.9955 0.1689 0.4367; 0.1497 0.4138 0.4515; 0.9967 0.0062 0.6862; 0.1529 0.2525 0.6856; 0.9980 0.1731 0.9375; 0.1797 0.4073 0.9376; 0.9989 0.5163 0.1938; 0.1508 0.7630 0.1927; 0.9967 0.6635 0.4506; 0.1501 0.9260 0.4337; 0.9967 0.4985 0.7045; 0.1526 0.7594 0.7209; 0.9856 0.6636 0.9299; 0.1550 0.9393 0.9356; 0.3331 0.0011 0.2075; 0.5040 0.2410 0.1989; 0.3323 0.1867 0.4380; 0.5238 0.4093 0.4356; 0.3318 0.9842 0.6894; 0.5118 0.2421 0.6847; 0.3211 0.1672 0.9407; 0.4983 0.4230 0.9460; 0.3444 0.4857 0.1930; 0.5046 0.7687 0.1799; 0.3487 0.6744 0.4354; 0.5143 0.9113 0.4373; 0.3213 0.4980 0.6929; 0.5105 0.7512 0.6889; 0.3383 0.6604 0.9759; 0.4987 0.9073 0.9291; 0.6693 0.9986 0.2021; 0.8329 0.2355 0.1834; 0.6722 0.1642 0.4409; 0.8350 0.4151 0.4572; 0.6684 0.9968 0.6852; 0.8333 0.2485 0.6900; 0.6792 0.1616 0.9254; 0.8166 0.4059 0.9392; 0.6606 0.4905 0.1816; 0.8458 0.7611 0.2040; 0.6718 0.6643 0.4482; 0.8361 0.9175 0.4431; 0.6774 0.5073 0.6924; 0.8310 0.7535 0.6901; 0.6595 0.6614 0.9420; 0.8465 0.9236 0.9311"}}, "run_times": ["one phase's search with PET-MAD, and its r²SCAN+rVV10 relaxations in our DFT code, 2 runs (96 atoms): 192 to 258 s each on 8 vCPUs (AMD EPYC).", "one phase's r²SCAN+rVV10 relaxations in our DFT code as a clamped film, with starts and steps from PET-MAD (96 atoms): 618 s on 8 vCPUs (Intel Xeon).", "r²SCAN+rVV10 relaxations and responses to fields and strains, for 1 phase, in our DFT code (96 atoms): 1,396 s on 16 vCPUs (Intel Xeon).", "the phases relaxed again in r²SCAN, in our DFT code, with steps from PET-MAD (96 atoms): 73 s on 8 vCPUs (AMD EPYC).", "r²SCAN relaxations and responses to fields and strains, for 1 phase, in our DFT code (96 atoms): 982 s on 16 vCPUs (Intel Xeon).", "the phases relaxed again in PBEsol, in our DFT code, with steps from PET-MAD (96 atoms): 164 s on 8 vCPUs (Intel Xeon).", "PBEsol relaxations and responses to fields and strains, for 1 phase, in our DFT code (96 atoms): 389 s on 16 vCPUs (AMD EPYC).", "the phases relaxed again in LDA, in our DFT code, with steps from PET-MAD (96 atoms): 51 s on 8 vCPUs (AMD EPYC).", "LDA relaxations and responses to fields and strains, for 1 phase, in our DFT code (96 atoms): 400 s on 16 vCPUs (AMD EPYC).", "HSE06 single points in our DFT code, with a search for lower electronic states (96 atoms): 11 s on one H100."]}